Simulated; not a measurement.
{"formula": "Rb2NaBP2", "space_group": "C2/m", "property": "orbital make-up of the electronic states", "method": {"name": "r²SCAN+rVV10, with Löwdin's projections of the states", "program": "our DFT code", "known_error": "In our tests on 61 crystals, our DFT code and VASP agreed within 0.05 eV on a centre and 1 point on a share nine times in ten, but another choice of orbitals often changes a share by 10 to 60% of itself, and typically moves a centre by 0.1 eV, or by 0.3 for an early metal's d and 0.7 for a metal's p."}, "notes": ["Our DFT code projects the states on free atoms' orbitals, made orthogonal by Löwdin's method, and our own script averages over energy, so counts and shares are approximate.", "A shell's centre is the mean energy of the middle 80% of its filled states, over all its element's atoms, and its marks are the means around their 10% and 90% points. Its count includes its share of the bonds, so a formally empty shell has one too.", "Energies are from the valence-band top, and states are counted down to −17 eV. A shell may have gaps between its marks, so its centre is a mean and needn't be a level. Weight in a distant band can pull a mark far out, and the centre too.", "The shares of the highest filled and the lowest empty state are means over any states that are degenerate with them. Those within 0.3 eV can differ, since a flatter band nearby can outweigh that state.", "These states are calculated without spin–orbit coupling, which would split Rb 4p.", "The remaining notes are on the crystal's structure and ground state.", "The gap in r²SCAN+rVV10 is typically 20 to 30% too narrow, by our tests."], "caution": "Some of these results are doubtful; see the notes after them.", "values": {"filled_shells": {"Rb 4p": {"electrons_per_atom": 6.0, "centre_eV": -11.5, "lower_mark_eV": -11.8, "upper_mark_eV": -11.0}, "B 2p": {"electrons_per_atom": 2.5, "centre_eV": null, "lower_mark_eV": null, "upper_mark_eV": -1.8}, "P 3p": {"electrons_per_atom": 4.2, "centre_eV": -1.72, "lower_mark_eV": -4.1, "upper_mark_eV": -0.3}}, "shares_within_0.3_eV_of_the_valence_band_top_percent": {"P 3p": 94, "the rest": 5}, "shares_within_0.3_eV_of_the_conduction_band_bottom_percent": {"B 2p": 34, "P 3p": 11, "the rest": 54}, "shares_of_the_highest_filled_state_percent": {"P 3p": 97, "the rest": 3}, "shares_of_the_lowest_empty_state_percent": {"B 2p": 48, "P 3p": 12, "the rest": 40}}, "structure": {"cell": {"a": 12.44, "b": 5.136, "c": 12.42, "beta": 119.77}, "sites": [["Rb", "4i", 0.0849, 0, 0.404], ["Rb", "4i", 0.3335, 0, 0.8242], ["Na", "4i", 0.3375, 0, 0.1289], ["B", "2a", 0, 0, 0], ["B", "2d", 0, 0.5, 0.5], ["P", "4i", 0.0826, 0, 0.9177], ["P", "4i", 0.3498, 0, 0.3679]], "relaxed_in": "r²SCAN+rVV10", "starting_structure": "a calculated one from the Open Quantum Materials Database"}, "ground_state": {"method": "r²SCAN+rVV10", "program": "our DFT code", "energy_above_hull_meV_per_atom": 0, "magnetic_order": "none"}, "notes_on_the_results": {"notes": ["Part of B 2p lies far down, among the s bands, which pull its lower mark down to −9.8 eV, and can pull its centre too, which comes out at −3.94 eV, so neither is given as a value.", "The highest energy at which Rb 4p holds most of the states is −11.12 eV, and the next band begins 0.20 eV above that.", "The rest of the states lies in shells that aren't named, such as most elements' outer s, or in no orbital, as between the atoms. At the conduction-band bottom it is so large that the named shells are a poor description. Most metals' empty p shells aren't projected on, so their neighbours' counts and shares take in part of that weight."]}, "run_times": {"this_property": ["Our DFT code, r²SCAN+rVV10 single point with density of states (12 atoms, 6×6×6 k-mesh, 12×12×12 k-mesh for the density of states): 2.0 min on 16 vCPUs (Intel Xeon)."]}}